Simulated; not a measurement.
{"material": "amorphous SiO₂/largely crystalline HfO₂ with an oxide layer of 75% Sn and 25% Mo", "family": "dipole layers between amorphous silica and largely crystalline hafnia", "design": {"dopant": "Sn", "codopant": "Mo", "share": 25}, "added_cations_1e14_per_cm2": {"Mo": 1.81, "Sn": 5.44}, "method": "Learned potentials made this structure. NEP89 quenched the two films, and PET-MAD relaxed them, and then, with every mass set to 25 u, melted the middle of the stack at 5000 K, held it at 3200 K for 4.5 ps, cooled it to 1400 K in 9 ps and then to 100 K, and relaxed it. r²SCAN at 500 eV (PAW, Γ point, dipole correction) then relaxed it for up to 12 steps, towards 0.12 eV/Å. Atoms tagged 0 stayed where the potentials put them, and those tagged 2 moved as one body. The undoped stacks' and crystalline oxides' values were calculated beforehand in the DFT code, with the same PAW files. A threshold shift is the vacuum step of a blank, which is the same stack with a layer of HfO₂, less this stack's.", "check_against_measurements": "This method missed its check: for six elements, differences between mean shifts were 0.32 V off, where 0.25 was allowed and predicting no change gives 0.44. That supports a large change's direction, and not its size. The other quantities are unchecked. No measured shift was compared for Mo. No measured shift was compared for Sn.", "limits": "There is no silicon channel, gate metal or fixed charge, and the layer was put at the interface by hand. The potentials have no explicit long-range electrostatics. PET-MAD's energies favour large dipoles more than r²SCAN's do, so it probably exaggerates differences between layers. The slab's free faces can set its gap. The melt's height is fixed by an assumed volume for each oxide, which the added thickness mostly repeats.", "note": "This is one small glass. Its step scatters from glass to glass by 0.6 to 1.2 V, depending on the layer, so only the mean of many is a prediction. A state's shares are as the DFT code divides it among the atoms, and another division would give other shares.", "zero_of_the_shifts": "The blank only adds HfO₂ to HfO₂, which should shift nothing, yet its vacuum step lies 0.26 ± 0.05 V from that of the stack with no layer, for an unknown cause. So the zero of these shifts is unsure by about that much, and those from the blank were mostly more negative than the measured ones. This layer's mean shift is negative from the blank and positive from the stack with no layer, so the calculation doesn't show which way it moves a threshold.", "threshold_shift_of_all_cells_V": {"mean": -0.128, "standard_error": 0.074, "cells": 120, "mean_from_the_stack_with_no_layer": 0.146}, "r2SCAN": {"vacuum_step_hafnia_less_silica_eV": -0.468, "slab_gap_eV": 1.62, "highest_filled_state_shares": {"O": 0.96, "Si": 0.0, "Hf": 0.04, "Sn": 0.0, "Mo": 0.0}, "lowest_empty_state_shares": {"O": 0.42, "Si": 0.01, "Hf": 0.02, "Sn": 0.08, "Mo": 0.47}, "threshold_shift_V": -0.559, "largest_force_left_eV_per_angstrom": 0.102, "dopants": {"Mo": {"effective_coordination_number": 4.17, "oxygen_bond_angstrom": 1.804, "share_of_its_oxygens_on_Si": 0.0, "share_of_its_oxygens_on_Hf": 0.78}, "Sn": {"effective_coordination_number": 4.7, "oxygen_bond_angstrom": 2.002, "share_of_its_oxygens_on_Si": 0.52, "share_of_its_oxygens_on_Hf": 0.48}}, "Si_O_Si_bridges": 40, "oxygens_on_one_Si": 16, "O_O_bonds": 0}, "structure_from_the_learned_potentials": {"cell_angstrom": [10.5, 10.5, 30.0], "elements": "O Si O Si O O O O O O Si O Si O O O O Si O Si O O O Si O O Si O O O O Si Si Si O O Si O Si O O O O O O O Si Si Si O Si O Si Si O Si O O O O Si O Si Si O O O O O O Si O O Hf O O O O O O O Hf O O Hf O O Hf Hf Hf Hf O O O O O Hf O O O O O Hf O Hf Hf Hf O Hf O Hf Hf O O O Hf O Hf Hf O O O O Hf O O O O O O Hf O O Hf O O Hf O O Hf Hf O O O Sn O O O O O O Mo Sn O O Mo Sn Sn O O Sn O O O Sn O O O O O", "tags": "10001100010110110101101110011001111100011100111000100111100001000000010011211212221112221112221121211221212112211211211221221222211222112112221111111111111111111111111111", "positions_angstrom": [[1.14, 2.717, 10.828], [8.499, 0.38, 6.597], [6.005, 5.307, 8.189], [9.253, 5.872, 7.132], [2.748, 2.329, 15.972], [6.649, 4.222, 10.401], [2.183, 1.842, 8.378], [8.112, 10.235, 8.04], [0.698, 2.908, 6.457], [6.426, 8.925, 9.538], [9.8, 2.844, 7.304], [0.023, 5.934, 10.369], [0.965, 1.731, 9.52], [5.594, 0.103, 7.571], [1.979, 1.395, 13.091], [8.61, 0.193, 10.684], [1.512, 9.627, 8.046], [6.694, 7.852, 10.754], [10.091, 1.973, 8.641], [9.481, 7.077, 9.924], [4.36, 4.344, 9.951], [7.318, 10.379, 5.585], [6.504, 1.1, 9.863], [5.347, 5.074, 11.071], [6.926, 8.681, 12.116], [7.854, 5.862, 6.3], [1.434, 7.113, 6.283], [0.129, 7.205, 13.273], [2.919, 8.388, 9.969], [1.994, 0.681, 6.017], [9.397, 4.352, 7.671], [0.558, 8.857, 13.236], [10.011, 9.958, 10.876], [1.125, 2.611, 12.493], [10.259, 5.719, 18.564], [4.246, 8.552, 12.295], [5.011, 2.874, 6.382], [5.503, 6.865, 6.082], [4.252, 7.87, 6.09], [8.088, 7.008, 10.723], [8.237, 2.645, 11.473], [0.739, 0.326, 10.299], [9.069, 6.907, 8.395], [4.816, 9.271, 5.374], [10.134, 8.535, 10.139], [1.677, 4.082, 12.936], [7.752, 9.531, 15.362], [2.5, 8.381, 8.438], [2.096, 2.129, 6.773], [8.59, 2.023, 6.575], [2.944, 8.045, 11.541], [5.71, 4.23, 5.801], [5.738, 3.947, 9.065], [8.763, 3.362, 12.843], [6.953, 6.457, 14.171], [7.496, 1.245, 11.169], [10.122, 2.515, 13.132], [1.685, 7.072, 7.902], [0.053, 6.23, 6.164], [9.991, 10.393, 6.291], [1.025, 9.971, 6.516], [5.028, 4.677, 12.597], [6.66, 10.376, 8.752], [6.28, 5.552, 6.588], [3.852, 8.416, 7.556], [5.303, 1.534, 5.5], [3.381, 3.003, 6.348], [5.571, 2.79, 7.927], [1.128, 8.597, 5.688], [1.781, 8.92, 12.227], [5.718, 0.02, 5.948], [2.946, 6.941, 5.597], [0.783, 0.872, 16.285], [9.952, 9.589, 20.371], [6.397, 9.226, 22.806], [6.264, 6.542, 19.028], [0.681, 7.867, 20.325], [6.395, 3.979, 22.808], [8.189, 5.172, 20.855], [8.148, 3.653, 24.619], [8.147, 8.905, 24.619], [4.645, 5.094, 23.101], [4.949, 4.44, 18.298], [4.027, 1.416, 18.537], [6.353, 1.723, 14.632], [9.896, 9.228, 22.803], [1.154, 1.211, 24.566], [8.146, 10.342, 23.093], [9.89, 6.255, 20.538], [2.853, 4.653, 19.954], [6.398, 4.668, 19.978], [9.899, 1.253, 22.612], [4.648, 1.211, 24.565], [2.893, 3.98, 22.808], [0.923, 7.942, 16.897], [4.634, 4.983, 20.892], [4.648, 10.341, 23.094], [4.629, 0.197, 20.981], [1.144, 3.651, 24.626], [1.124, 1.63, 18.861], [8.223, 9.426, 16.955], [6.396, 6.504, 22.616], [2.896, 7.757, 24.198], [3.304, 9.908, 16.128], [2.896, 2.504, 24.193], [1.764, 8.138, 18.67], [9.897, 2.507, 24.194], [1.117, 5.176, 20.863], [10.376, 9.5, 16.459], [1.142, 8.904, 24.62], [1.146, 5.092, 23.101], [7.243, 8.281, 18.477], [4.565, 0.725, 13.975], [2.899, 1.257, 22.606], [6.532, 2.698, 19.862], [2.847, 0.898, 20.315], [4.642, 3.651, 24.622], [6.443, 0.883, 20.474], [4.597, 10.159, 17.562], [9.899, 3.976, 22.807], [8.139, 1.214, 24.563], [6.36, 10.055, 18.931], [1.152, 6.464, 24.57], [1.145, 10.344, 23.093], [8.227, 0.02, 20.916], [2.901, 6.507, 22.614], [2.895, 9.232, 22.811], [9.896, 6.503, 22.616], [8.148, 6.463, 24.572], [3.026, 6.525, 18.694], [4.361, 2.853, 17.156], [6.394, 1.254, 22.607], [4.648, 8.901, 24.619], [6.397, 7.755, 24.198], [4.388, 5.947, 15.75], [5.394, 8.263, 17.402], [9.897, 7.759, 24.195], [1.157, 10.451, 20.976], [6.646, 0.912, 12.549], [6.394, 2.506, 24.191], [8.148, 5.093, 23.099], [4.646, 6.461, 24.576], [5.406, 3.414, 15.378], [7.99, 0.593, 15.014], [4.738, 6.386, 17.636], [6.271, 9.156, 14.891], [8.979, 8.517, 14.834], [2.645, 6.49, 11.816], [9.531, 5.319, 15.51], [9.943, 9.726, 12.49], [7.565, 3.285, 13.938], [9.068, 5.304, 17.287], [8.866, 6.537, 14.072], [10.296, 3.424, 17.148], [2.472, 3.738, 17.95], [1.207, 2.431, 17.342], [2.566, 0.618, 14.796], [5.567, 5.124, 14.409], [9.295, 4.96, 12.742], [3.05, 9.591, 18.911], [5.565, 9.687, 13.086], [5.558, 1.228, 16.515], [0.016, 9.723, 18.491], [1.012, 9.526, 14.625], [0.899, 5.621, 12.062], [7.786, 4.328, 17.927], [2.832, 2.822, 20.424], [8.663, 7.935, 19.902], [5.557, 6.674, 10.847], [8.199, 6.844, 17.198]]}, "structure_after_r2SCAN": {"cell_angstrom": [10.5, 10.5, 30.0], "elements": "O Si O Si O O O O O O Si O Si O O O O Si O Si O O O Si O O Si O O O O Si Si Si O O Si O Si O O O O O O O Si Si Si O Si O Si Si O Si O O O O Si O Si Si O O O O O O Si O O Hf O O O O O O O Hf O O Hf O O Hf Hf Hf Hf O O O O O Hf O O O O O Hf O Hf Hf Hf O Hf O Hf Hf O O O Hf O Hf Hf O O O O Hf O O O O O O Hf O O Hf O O Hf O O Hf Hf O O O Sn O O O O O O Mo Sn O O Mo Sn Sn O O Sn O O O Sn O O O O O", "tags": "10001100010110110101101110011001111100011100111000100111100001000000010011211212221112221112221121211221212112211211211221221222211222112112221111111111111111111111111111", "positions_angstrom": [[1.199, 2.719, 10.815], [8.499, 0.38, 6.597], [6.005, 5.307, 8.189], [9.253, 5.872, 7.132], [2.996, 2.254, 15.951], [6.672, 4.195, 10.387], [2.183, 1.842, 8.378], [8.112, 10.235, 8.04], [0.698, 2.908, 6.457], [6.442, 8.918, 9.534], [9.8, 2.844, 7.304], [0.086, 5.918, 10.319], [0.974, 1.734, 9.516], [5.594, 0.103, 7.571], [2.089, 1.385, 13.092], [8.654, 0.138, 10.659], [1.512, 9.627, 8.046], [6.74, 7.828, 10.729], [10.091, 1.973, 8.641], [9.528, 7.063, 9.912], [4.377, 4.348, 9.966], [7.318, 10.379, 5.585], [6.542, 1.09, 9.867], [5.386, 5.062, 11.073], [6.951, 8.635, 12.106], [7.854, 5.862, 6.3], [1.434, 7.113, 6.283], [0.258, 7.147, 13.215], [3.015, 8.39, 9.94], [1.994, 0.681, 6.017], [9.397, 4.352, 7.671], [0.643, 8.81, 13.192], [10.066, 9.929, 10.871], [1.22, 2.582, 12.482], [10.571, 5.667, 18.478], [4.245, 8.537, 12.371], [5.011, 2.874, 6.382], [5.503, 6.865, 6.082], [4.252, 7.87, 6.09], [8.145, 6.999, 10.729], [8.323, 2.617, 11.414], [0.768, 0.334, 10.3], [9.069, 6.907, 8.395], [4.816, 9.271, 5.374], [10.191, 8.517, 10.112], [1.751, 4.063, 12.922], [7.991, 9.514, 15.3], [2.5, 8.381, 8.438], [2.096, 2.129, 6.773], [8.59, 2.023, 6.575], [3.015, 8.013, 11.505], [5.71, 4.23, 5.801], [5.738, 3.947, 9.065], [8.87, 3.33, 12.776], [7.126, 6.41, 14.173], [7.57, 1.215, 11.145], [10.206, 2.462, 13.087], [1.685, 7.072, 7.902], [0.053, 6.23, 6.164], [9.991, 10.393, 6.291], [1.025, 9.971, 6.516], [5.113, 4.69, 12.608], [6.66, 10.376, 8.752], [6.28, 5.552, 6.588], [3.852, 8.416, 7.556], [5.303, 1.534, 5.5], [3.381, 3.003, 6.348], [5.571, 2.79, 7.927], [1.128, 8.597, 5.688], [1.787, 8.86, 12.095], [5.718, 0.02, 5.948], [2.946, 6.941, 5.597], [1.034, 0.811, 16.227], [10.267, 9.506, 20.316], [6.726, 9.134, 22.726], [6.571, 6.438, 18.97], [0.988, 7.782, 20.246], [6.723, 3.887, 22.728], [8.521, 5.074, 20.786], [8.476, 3.561, 24.538], [8.475, 8.812, 24.539], [4.973, 5.002, 23.021], [5.22, 4.337, 18.27], [4.305, 1.285, 18.475], [6.56, 1.618, 14.611], [10.224, 9.135, 22.723], [1.482, 1.119, 24.486], [8.474, 10.25, 23.013], [10.211, 6.161, 20.473], [3.18, 4.57, 19.932], [6.737, 4.56, 19.936], [10.227, 1.161, 22.532], [4.976, 1.119, 24.485], [3.222, 3.888, 22.728], [1.174, 7.878, 16.806], [4.967, 4.886, 20.834], [4.976, 10.249, 23.014], [4.946, 0.099, 20.904], [1.473, 3.559, 24.546], [1.389, 1.559, 18.804], [8.466, 9.367, 16.885], [6.725, 6.411, 22.536], [3.224, 7.665, 24.118], [3.542, 9.823, 16.044], [3.224, 2.412, 24.113], [2.04, 8.032, 18.578], [10.225, 2.415, 24.114], [1.425, 5.082, 20.789], [10.613, 9.434, 16.425], [1.47, 8.812, 24.54], [1.474, 5.0, 23.02], [7.534, 8.187, 18.442], [4.692, 0.712, 13.944], [3.227, 1.165, 22.526], [6.824, 2.596, 19.783], [3.161, 0.798, 20.259], [4.97, 3.559, 24.542], [6.753, 0.779, 20.398], [4.861, 10.037, 17.475], [10.228, 3.884, 22.727], [8.468, 1.122, 24.483], [6.634, 9.95, 18.85], [1.481, 6.372, 24.49], [1.473, 10.251, 23.013], [8.534, -0.081, 20.831], [3.229, 6.415, 22.534], [3.223, 9.14, 22.731], [10.224, 6.411, 22.536], [8.476, 6.371, 24.491], [3.306, 6.425, 18.63], [4.613, 2.752, 17.143], [6.723, 1.162, 22.527], [4.976, 8.809, 24.539], [6.726, 7.663, 24.118], [4.669, 5.844, 15.732], [5.673, 8.144, 17.333], [10.225, 7.667, 24.115], [1.48, 10.355, 20.897], [6.763, 0.866, 12.536], [6.723, 2.414, 24.111], [8.476, 5.001, 23.018], [4.975, 6.368, 24.495], [5.621, 3.305, 15.363], [8.272, 0.568, 14.954], [5.036, 6.274, 17.605], [6.47, 9.237, 14.87], [9.162, 8.449, 14.749], [2.741, 6.44, 11.726], [9.743, 5.221, 15.427], [10.004, 9.687, 12.483], [7.667, 3.274, 13.872], [9.358, 5.223, 17.235], [9.034, 6.462, 14.054], [10.527, 3.367, 17.114], [2.733, 3.664, 17.9], [1.457, 2.387, 17.305], [2.722, 0.571, 14.781], [5.816, 4.997, 14.388], [9.401, 4.917, 12.667], [3.332, 9.468, 18.83], [5.634, 9.653, 13.085], [5.817, 1.131, 16.475], [0.301, 9.655, 18.426], [1.195, 9.461, 14.553], [0.999, 5.575, 11.987], [8.059, 4.293, 17.92], [3.146, 2.728, 20.329], [8.971, 7.845, 19.83], [5.598, 6.66, 10.821], [8.516, 6.784, 17.148]]}, "run_times": ["melt and quench of 2 cells with the learned potential PET-MAD, 64 runs (170 atoms): 3,435 to 5,877 s each on 4 vCPUs (AMD EPYC, Intel Xeon).", "r²SCAN relaxation, 128 runs (170 atoms): 149 to 1,060 s each on 16 vCPUs (AMD EPYC, Intel Xeon).", "HSE06 single point, 3 runs (170 atoms): 478 to 799 s each on 16 vCPUs (AMD EPYC, Intel Xeon)."]}